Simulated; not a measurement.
{"formula": "CuMoO4", "space_group": "P-1", "property": "lattice thermal conductivity", "of": {"temperature_K": 600}, "method": {"name": "the phonons' Boltzmann equation with three-phonon, four-phonon and isotope scattering but none by spins, and wave-like tunnelling between branches, on forces from r²SCAN", "program": "The DFT code, phono3py 4.13 and FourPhonon 1.3, with our own scripts for the force constants", "known_error": "In our test of r²SCAN near 300 K on 7 crystals with such strongly damped phonons, it was typically a factor of 1.4 from the measured value, and mostly too low. None of those was a metal or a magnet, or held hydrogen."}, "notes": ["The crystal is taken as perfectly ordered, and any mixing of its elements on one kind of site, as in a solid solution, would usually lower the conductivity, and greatly if their masses differ widely.", "The conductivity is a mean over directions, for the perfect lattice as it is at 0 K, whether or not that survives to this temperature.", "The force constants were fitted to the forces in 70 randomly displaced supercells, with Born charges found by perturbation theory with PBEsol+U, on the crystal as relaxed in that, with a U of 7 eV on Cu and 4.38 eV on Mo.", "The forces are those of the antiferromagnetic state that was calculated, at 0 K. Heat that the spins carry is left out, and so is their scattering of phonons. That scattering would lower the lattice's part, above all where the spins are disordered. In our test at 300 K, MnF₂, MnO and MnTe, and NiO and Fe₂O₃ with a U, came out at 0.7 to 1.4 times their measured conductivities, but Cr₂O₃ at 3.4 times.", "The strongest bonds set the cubic forces' share, which says little of a loosely held atom.", "The carriers' medians are weighted by the heat that each mode carries, and that of the free path needn't be the product of the other two. These medians follow whichever modes still carry the heat, so more scattering can raise them.", "The carriers' speed along a direction is only its part that way, and the figures that name no direction are of the mean.", "Branches are counted from the lowest at each wavevector.", "The phonons' mesh has 729 wavevectors, and a listed mode's share of the heat is that of all its equivalent wavevectors together. The modes nearest Γ also stand for the longer waves that the mesh misses, so their shares, and those of the lowest frequencies, depend on the mesh. The four-phonon rates are sampled at random, so the lifetime and share of a mode that is scattered mostly that way can be far off.", "Tunnelling between branches is in the conductivity, and is left out of the shares of the heat and of the medians.", "The grains' walls are taken to scatter every phonon. The values by axis within one grain have the bulk crystal's tunnelling.", "An element's sites are numbered in the order in which the structure lists them.", "The heat capacity and the diffusivity too are the vibrations' alone.", "Wavevectors q are in the reciprocal axes of the conventional cell.", "The remaining notes are on the crystal's structure and ground state.", "A crystal with this formula and space group has been made, but this one began from another, predicted structure, and needn't have the same arrangement of atoms.", "r²SCAN can choose the wrong magnetic order, or give one to a crystal that really has none."], "caution": "Some of these results are doubtful; see the notes after them.", "values": {"conductivity_W_per_m_K": 2.7, "conductivity_by_axis_W_per_m_K": {"a": 1.9, "b": 3.3, "c": 2.6}, "principal_conductivities_W_per_m_K": [1.5, 2.6, 4.0], "isotopically_pure_conductivity_W_per_m_K": 2.7, "conductivity_in_100_nm_grains_W_per_m_K": 2.3, "conductivity_by_axis_within_one_100_nm_grain_W_per_m_K": {"a": 1.7, "b": 2.8, "c": 2.2}, "frequency_below_which_heat_is_carried_in_100_nm_grains_cm-1": {"50%": 72, "90%": 318}, "percent_of_heat_by_the_lowest_three_branches_in_100_nm_grains": 63, "lattice_thermal_diffusivity_mm2_per_s": 0.86, "isochoric_heat_capacity_MJ_per_m3_K": 3.14, "heat_carriers": {"median_free_path_nm": 9.1, "median_speed_km_per_s": 2.9, "median_lifetime_ps": 3.0, "percent_of_heat_capacity_that_carries_half_the_heat": 0.97}, "heat_carriers_along_the_best_direction": {"median_speed_km_per_s": 2.6, "median_lifetime_ps": 3.1, "percent_of_heat_capacity_that_carries_half_the_heat": 0.57}, "heat_carriers_along_the_worst_direction": {"median_speed_km_per_s": 1.5, "median_lifetime_ps": 2.0, "percent_of_heat_capacity_that_carries_half_the_heat": 1.1}, "frequency_below_which_heat_is_carried_cm-1": {"50%": 63, "90%": 281}, "percent_of_heat_by_frequency_cm-1": {"0 to 100": 69, "100 to 200": 15, "200 to 300": 7, "300 to 400": 3, "400 to 500": 1, "500 to 600": 0, "600 to 700": 1, "over 700": 4}, "percent_of_heat_by_branch": {"1": 20, "2": 26, "3": 23, "4": 2, "5": 2, "6": 2, "7 to 36": 24}, "modes_that_carry_the_most_heat": [{"branch": 3, "at": "q = (0, 1/9, 0)", "equivalent_wavevectors": 2, "frequency_cm-1": 51, "speed_km_per_s": 6.9, "lifetime_ps": 9.5, "percent_of_heat": 3.0}, {"branch": 3, "at": "q = (0, 1/9, −1/9)", "equivalent_wavevectors": 2, "frequency_cm-1": 48, "speed_km_per_s": 6.6, "lifetime_ps": 7.8, "percent_of_heat": 2.3}, {"branch": 3, "at": "q = (0, 0, 1/9)", "equivalent_wavevectors": 2, "frequency_cm-1": 40, "speed_km_per_s": 5.8, "lifetime_ps": 11, "percent_of_heat": 2.2}, {"branch": 1, "at": "q = (0, 0, 1/9)", "equivalent_wavevectors": 2, "frequency_cm-1": 15, "speed_km_per_s": 2.6, "lifetime_ps": 52, "percent_of_heat": 2.1}, {"branch": 2, "at": "q = (0, 1/9, −1/9)", "equivalent_wavevectors": 2, "frequency_cm-1": 25, "speed_km_per_s": 3.4, "lifetime_ps": 27, "percent_of_heat": 2.1}, {"branch": 3, "at": "q = (1/9, 0, 0)", "equivalent_wavevectors": 2, "frequency_cm-1": 32, "speed_km_per_s": 4.9, "lifetime_ps": 9.7, "percent_of_heat": 1.6}, {"branch": 2, "at": "q = (0, 1/9, 0)", "equivalent_wavevectors": 2, "frequency_cm-1": 24, "speed_km_per_s": 3.4, "lifetime_ps": 19, "percent_of_heat": 1.4}, {"branch": 2, "at": "q = (0, 0, 1/9)", "equivalent_wavevectors": 2, "frequency_cm-1": 18, "speed_km_per_s": 3.0, "lifetime_ps": 23, "percent_of_heat": 1.2}], "heat_capacity_weighted_anharmonic_linewidth_percent_of_frequency": 4.9, "cubic_forces_at_classical_thermal_displacements_percent_of_harmonic": 21, "four_phonon_percent_of_heat_carrying_phonons_scattering": 27, "tunnelling_percent_of_conductivity": 19}, "structure": {"cell": {"a": 5.183, "b": 5.304, "c": 5.775, "alpha": 113.23, "beta": 92.8, "gamma": 96.07}, "sites": [["Cu", "2i", 0.2389, 0.0418, 0.1485], ["Mo", "2i", 0.2418, 0.4452, 0.7951], ["O", "2i", 0.0743, 0.7356, 0.2177], ["O", "2i", 0.159, 0.7697, 0.7995], ["O", "2i", 0.3414, 0.263, 0.4998], ["O", "2i", 0.4005, 0.306, 0.0285]], "relaxed_in": "r²SCAN", "starting_structure": "a calculated one from the Open Quantum Materials Database"}, "ground_state": {"method": "r²SCAN", "program": "dft", "energy_above_hull_meV_per_atom": 28, "magnetic_order": "antiferromagnetic"}, "notes_on_the_results": {"notes": ["The direction of the lowest principal value lies 24° from a.", "The conductivity would be 39% higher without four-phonon scattering, and 1% lower in the relaxation-time approximation.", "Our own correction for the longest sound waves, which phono3py's mesh samples poorly, gives 11% of the conductivity.", "Tunnelling isn't calculated again for the mean values without four-phonon scattering, with one isotope of each element and in grains, but is held at 0.52 W/(m K).", "By the fitted force constants, the lowest optical mode at Γ is 89 cm⁻¹, with 55% of its kinetic energy on Mo, 27% on O (12% on O3) and 18% on Cu; and the lowest mode of the waves that double the cell, at q = (0, 0, 1/2), is 50 cm⁻¹, with 46% of its kinetic energy on Mo, 27% on O (10% on O4) and 27% on Cu.", "At 600 K its phonons are strongly damped. Heat then also shifts their frequencies, which is left out, and can change the value by a third or more.", "A separate calculation of its harmonic spectrum, by frozen waves, found no imaginary mode at its own wavevectors.", "The remaining notes are on the crystal's structure and ground state.", "The crystal lies 28 meV per atom above another structure of this formula, a measured one (COD 1535336) in space group P-1 too but with its atoms arranged differently.", "Without a U, the gap in r²SCAN of a compound with moments on an open d shell can be several times too narrow."]}, "run_times": {"this_property": ["Drawing of randomly displaced supercells: 2 s on 4 vCPUs (Intel Xeon).", "r²SCAN single point, 74 runs (spin-polarised): from 27 s (72 atoms, 2×2×2 k-mesh) to 2.4 min (120 atoms, 12 k-points) on 16 vCPUs (AMD EPYC), summing to 82 min.", "PBEsol+U single point, 4 runs (24 atoms, spin-polarised): from 13 s (24 k-points, light settings) to 23 s (36 k-points) on 4 vCPUs (AMD EPYC), summing to 70 s.", "PBEsol+U single point (24 atoms, 144 k-points, spin-polarised): 19 s on 16 vCPUs (AMD EPYC).", "PBEsol+U search for the lowest filling of the orbitals, 2 runs (24 atoms, 12 k-points, spin-polarised, light settings): 10 to 27 s each on 4 vCPUs (AMD EPYC).", "PBEsol+U relaxation (24 atoms, 36 k-points, spin-polarised, 7 steps): 22 s on 16 vCPUs (AMD EPYC).", "PBEsol+U single point with band energies, 3 runs (24 atoms, 144 k-points, spin-polarised): from 18 s (bands at 15 k-points) to 45 s (bands at 142 k-points) on 16 vCPUs (AMD EPYC), summing to 1.7 min.", "PBEsol+U DFPT permittivity and Born charges with their ground state (24 atoms, 60 k-points, 144-point k-mesh for the field's response in a reduced basis, spin-polarised): 7.4 min on 16 vCPUs (AMD EPYC).", "phono3py and FourPhonon, phonon Boltzmann transport with three-phonon scattering and randomly sampled four-phonon processes, after a fit of force constants to given forces (12 atoms, 729 three-phonon q-points): 7.0 min on 16 vCPUs (AMD EPYC).", "Together these used 27 vCPU-hours."]}}